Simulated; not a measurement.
{"formula": "SrBiO3", "space_group": "P2_1/c", "property": "electric field gradients and quadrupole couplings", "method": {"name": "r²SCAN", "program": "dft", "known_error": "In our tests on 74 crystals, 83 quadrupole couplings of various elements lay typically 10% from the measured ones, and within 25% four times in five, though small ones can be far off."}, "notes": ["The gradients are for atoms at rest. Vzz is the tensor's principal value of largest size. A coupling is the size of eQVzz/h, for the isotope's tabulated quadrupole moment Q (Stone, IAEA, INDC(NDS)-0833, 2021, and for Bi arXiv:2503.19488). A site's number counts its element's sites in the structure's order. The gradients are calculated with harder PAW data than usual, which can change the gradients at elements other than Bi by about a tenth.", "Spin–orbit coupling is left out, which can move the gradients at and beside Bi. In our tests it moved some heavy elements' by next to nothing, and Bi's in Bi₂Se₃ by over half.", "The remaining notes are on the crystal's structure and ground state.", "With spin–orbit coupling a gap in r²SCAN is usually too narrow, so it needn't be nearer the real one than the gap without."], "caution": "Some of these results are doubtful; see the notes after them.", "structure": {"cell": {"a": 5.948, "b": 6.128, "c": 10.362, "beta": 124.94}, "sites": [["Sr", "4e", 0.2365, 0.0502, 0.7507], ["Bi", "2a", 0, 0, 0], ["Bi", "2d", 0.5, 0, 0.5], ["O", "4e", 0.1298, 0.2154, 0.4413], ["O", "4e", 0.2344, 0.6932, 0.4476], ["O", "4e", 0.3419, 0.0417, 0.2376]], "relaxed_in": "r²SCAN", "starting_structure": "a measured one from the Crystallography Open Database"}, "values": {"sites": {"Sr": {"Vzz_1e21_V_per_m2": -5.56, "asymmetry": 0.32, "isotope": "87Sr", "quadrupole_coupling_size_MHz": 41.0, "highest_NQR_line_MHz": 6.78}, "Bi1": {"Vzz_1e21_V_per_m2": 3.73, "asymmetry": 0.93, "Vzz_axis": "at 50° to its shortest bond (to O)", "isotope": "209Bi", "quadrupole_coupling_size_MHz": 38.0, "highest_NQR_line_MHz": 5.87}, "Bi2": {"Vzz_1e21_V_per_m2": -4.3, "asymmetry": 0.8, "Vzz_axis": "at 63° to its shortest bond (to O)", "isotope": "209Bi", "quadrupole_coupling_size_MHz": 43.9, "highest_NQR_line_MHz": 6.91}, "O1": {"Vzz_1e21_V_per_m2": 10.5, "asymmetry": 0.02, "isotope": "17O", "quadrupole_coupling_size_MHz": 6.48, "highest_NQR_line_MHz": 1.95}, "O2": {"Vzz_1e21_V_per_m2": 10.8, "asymmetry": 0.04, "isotope": "17O", "quadrupole_coupling_size_MHz": 6.67, "highest_NQR_line_MHz": 2.0}, "O3": {"Vzz_1e21_V_per_m2": 10.6, "asymmetry": 0.13, "isotope": "17O", "quadrupole_coupling_size_MHz": 6.58, "highest_NQR_line_MHz": 1.97}}}, "ground_state": {"method": "r²SCAN", "program": "dft", "energy_above_hull_meV_per_atom": 0, "magnetic_order": "none"}, "notes_on_the_results": {"notes": ["By Löwdin's projections, Bi1's p orbital along the axis of Vzz holds 0.56 electrons, and the two across it 0.57 each on average; Bi2's p orbital along the axis of Vzz holds 0.54 electrons, and the two across it 0.52 each on average. These counts move charge from anions to cations, so they compare only between sites with like neighbours, and to about 0.03 electron. So small an imbalance says little about the gradient.", "Where the asymmetry is near 1, Vzz's sign and axis say little.", "The remaining notes are on the crystal's structure and ground state.", "Learned potentials relaxed some other structures of this formula and put them higher, and DFT didn't calculate them, so one may still be lower.", "At its size, the gap in r²SCAN is typically 20 to 40% too narrow, by our tests, and can be under half the real one."]}, "run_times": {"this_property": ["r²SCAN single point with electric field gradients (20 atoms, 126 k-points, 800 eV cutoff): 10 s on 16 vCPUs (AMD EPYC).", "r²SCAN single point (20 atoms, 126 k-points): 9 s on 16 vCPUs (AMD EPYC).", "Together these used 5.1 vCPU-minutes."]}}